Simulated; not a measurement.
{"formula": "Ba2CrO3F", "space_group": "P4/nmm", "property": "effective masses", "method": {"name": "r²SCAN+U without spin–orbit coupling or phonons, as the bare bands' conductivity masses, averaged over each edge's carriers at 300 K", "program": "The DFT code and BoltzTraP2 26.3.1"}, "notes": ["A carrier's mass is the harmonic mean over directions.", "The distance to the next band is the least at one k-point, among the states within 0.1 eV of the edge.", "The masses are averaged over magnetic domains.", "The moments are held in their order, which a real crystal may have lost at 300 K. Another order, even of nearly the same energy, can halve or double a heavy mass.", "Values are capped at 50 mₑ. A heavier mass is only rough, and the interpolation's noise can make it far too light.", "These masses can depend strongly on the U, and with the same U two codes differed by a quarter in one of our tests. Real carriers in such a crystal may hop as small polarons, which are left out.", "The remaining notes are on the crystal's structure and ground state.", "In our tests on oxides, the gap in r²SCAN with a U missed measured ones by 0.5 eV on average, and was about as often too wide as too narrow.", "r²SCAN+U can choose the wrong magnetic order, or give one to a crystal that really has none."], "caution": "Some of these results are doubtful; see the notes after them.", "values": {"electron_mass_mₑ": 12, "electron_masses_by_direction_mₑ": {"in the ab plane": 10, "along c": 18}, "electron_density_of_states_mass_mₑ": 8.5, "effective_density_of_conduction_states_at_300_K_per_cm3": 6.2e+20, "distance_to_the_next_conduction_band_of_its_spin_eV": 0.0, "hole_mass_mₑ": 3.4, "hole_masses_by_direction_mₑ": {"in the ab plane": 2.2, "along c": "over 50"}, "hole_density_of_states_mass_mₑ": 5.8, "effective_density_of_valence_states_at_300_K_per_cm3": 3.5e+20, "distance_to_the_next_valence_band_of_its_spin_eV": 0.0}, "structure": {"origin_choice": 2, "cell": {"a": 3.995, "c": 13.628}, "sites": [["Ba", "2c", 0.25, 0.25, 0.1043], ["Ba", "2c", 0.25, 0.25, 0.3772], ["Cr", "2c", 0.25, 0.25, 0.7657], ["O", "2c", 0.25, 0.25, 0.9049], ["O", "4f", 0.75, 0.25, 0.2511], ["F", "2c", 0.25, 0.25, 0.5839]], "relaxed_in": "r²SCAN+U (U = 1 eV on Cr)", "starting_structure": "a calculated one from the Open Quantum Materials Database"}, "ground_state": {"method": "r²SCAN+U", "program": "dft", "energy_above_hull_meV_per_atom": 0, "magnetic_order": "antiferromagnetic"}, "notes_on_the_results": {"notes": ["Holes: 2.24 mₑ in the ab plane and 940 along c, with a harmonic mean of 3.35. Their density-of-states mass, with all bands and valleys, is 5.78 mₑ. At the edge's own wavevector, the next band of its spin lies 0.01 eV lower. Among the states within 0.1 eV of the edge, that vertical distance falls to zero.", "The magnetic cell is twice as large as the crystal's primitive cell. That folds the bands, so the next band can be the same one, brought from another wavevector."], "on_the_method": {"known_error": "We have no test on magnets or on bands as narrow as its electrons' and holes', whose masses depend strongly on the functional and the U, and whose real carriers often hop as small polarons."}}, "run_times": {"this_property": ["r²SCAN+U single point with band energies, 6 runs (28 atoms, 100 k-points, spin-polarised): from 27 s (bands at 1 k-point) to 3.0 min (bands at 320 k-points) on 16 vCPUs, summing to 9.1 min.", "BoltzTraP2, band interpolation and Boltzmann transport (28 atoms, 22 bands, 327 irreducible k-points): 6 s on 4 vCPUs (AMD EPYC).", "Together these used 2.4 vCPU-hours."]}}